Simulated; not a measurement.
{"formula": "BaAcCrO4", "space_group": "I4mm", "property": "electric field gradients and quadrupole couplings", "method": {"name": "r²SCAN+U (U = 1 eV on Cr)", "program": "dft", "known_error": "In our tests on 74 crystals, none a known magnet or with a U, 83 quadrupole couplings lay typically 10% from the measured ones, but small ones can be far off, and in four salts with nearly degenerate d orbitals Fe's Mössbauer splittings were mostly 1.6 to 3 times too large."}, "notes": ["The gradients are for atoms at rest. Vzz is the tensor's principal value of largest size. A coupling is the size of eQVzz/h, for the isotope's tabulated quadrupole moment Q (Stone, IAEA, INDC(NDS)-0833, 2021). A site's number counts its element's sites in the structure's order.", "We haven't compared a gradient at Ac with measurement, so the known error doesn't cover it.", "The gradients are those of the magnetic state, whose order, uneven filling of the orbitals or slight distortion can give a site a gradient or an asymmetry that the structure's symmetry forbids. Where it makes a site's atoms differ, the largest is given. An NQR line leaves out the hyperfine field of that order, which would split it.", "The values leave out spin–orbit coupling.", "The remaining notes are on the crystal's structure and ground state.", "In our tests on oxides, the gap in r²SCAN with a U missed measured ones by 0.5 eV on average, and was about as often too wide as too narrow.", "r²SCAN+U can choose the wrong magnetic order, or give one to a crystal that really has none."], "values": {"sites": {"Ba": {"Vzz_1e21_V_per_m2": -1.6, "asymmetry": 0.02, "isotope": "137Ba", "quadrupole_coupling_size_MHz": 9.16, "highest_NQR_line_MHz": 4.58}, "Cr": {"Vzz_1e21_V_per_m2": 1.19, "asymmetry": 0.02, "isotope": "53Cr", "quadrupole_coupling_size_MHz": 4.33, "highest_NQR_line_MHz": 2.17}, "Ac": {"Vzz_1e21_V_per_m2": -17.2, "asymmetry": 0.0}, "O1": {"Vzz_1e21_V_per_m2": 1.52, "asymmetry": 0.0, "Vzz_axis": "along c (towards a neighbouring Cr)", "isotope": "17O", "quadrupole_coupling_size_MHz": 0.941, "highest_NQR_line_MHz": 0.282}, "O2": {"Vzz_1e21_V_per_m2": 3.67, "asymmetry": 0.0, "Vzz_axis": "along c (towards a neighbouring Cr)", "isotope": "17O", "quadrupole_coupling_size_MHz": 2.27, "highest_NQR_line_MHz": 0.682}, "O3": {"Vzz_1e21_V_per_m2": 5.63, "asymmetry": 0.02, "Vzz_axis": "at right angles to c (towards a neighbouring Cr)", "isotope": "17O", "quadrupole_coupling_size_MHz": 3.48, "highest_NQR_line_MHz": 1.04}}}, "structure": {"cell": {"a": 3.97, "c": 13.023}, "sites": [["Ba", "2a", 0, 0, 0], ["Cr", "2a", 0, 0, 0.3598], ["Ac", "2a", 0, 0, 0.7182], ["O", "2a", 0, 0, 0.2016], ["O", "2a", 0, 0, 0.5209], ["O", "4b", 0, 0.5, 0.3501]], "relaxed_in": "r²SCAN+U (U = 1 eV on Cr)", "starting_structure": "a calculated one from the Alexandria database"}, "ground_state": {"method": "r²SCAN+U", "program": "dft", "energy_above_hull_meV_per_atom": 0, "magnetic_order": "antiferromagnetic"}, "notes_on_the_results": {"notes": ["By Löwdin's projections, O1's p orbital along the axis of Vzz holds 1.62 electrons, and the two across it 1.66 each on average; O2's p orbital along the axis of Vzz holds 1.60 electrons, and the two across it 1.68 each on average; O3's p orbital along the axis of Vzz holds 1.58 electrons, and the two across it 1.69 each on average. These counts move charge from anions to cations, so they compare only between sites with like neighbours, and to about 0.03 electron. In our tests an imbalance of under 0.2 electron followed the gradient poorly."]}, "run_times": {"this_property": ["r²SCAN+U single point with electric field gradients (14 atoms, 200 k-points, spin-polarised): 25 s on 16 vCPUs (Intel Xeon).", "r²SCAN+U single point (14 atoms, 200 k-points, spin-polarised): 13 s on 16 vCPUs (AMD EPYC).", "Together these used 10 vCPU-minutes."]}}